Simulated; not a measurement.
{"formula": "AlTi4N3", "space_group": "P6_3/mmc", "property": "relaxed structure and formation energy", "method": {"name": "r²SCAN", "program": "dft", "known_error": "On compounds other than oxides and halides in our tests, it missed measured formation enthalpies by 0.06 eV per atom and volumes by 1.6% on average. Its competing phases and elements may have used any of our builds. Put on one zero, their energies agreed within 0.13 meV per atom in nine of ten, but about one magnetic run in fifty ended in another state."}, "notes": ["A learned potential took the relaxation's first steps, and DFT finished it. No distortion of lower symmetry was looked for, except any that an order of spins or orbitals brings, so the crystal may be unstable against one.", "The hull is built from a list of measured and predicted phases of these elements, in the same method. Most of those were relaxed by a learned potential and then loosely by DFT, which in a few left the potential's cell as it was.", "In our tests the cohesive energies of 22 transition metals missed by 0.4 eV per atom on average, and a compound carries its elements' errors in proportion.", "The states at the Fermi level are averaged over about 0.1 eV.", "A label such as Ti1 counts that element's sites, in the structure's order.", "The formation energy is relative to fcc Al, ω-Ti (lower in r²SCAN than its usual form) and N₂ molecules.", "Our list of phases has no other structure of this formula, so none was compared."], "caution": "Some of these results are doubtful; see the notes after them.", "structure": {"cell": {"a": 2.98, "c": 23.405}, "sites": [["Al", "2c", "1/3", "2/3", 0.25], ["Ti", "4e", 0, 0, 0.1544], ["Ti", "4f", "1/3", "2/3", 0.0539], ["N", "2a", 0, 0, 0], ["N", "4f", "1/3", "2/3", 0.6052]], "relaxed_in": "r²SCAN", "before_relaxation": {"source": "a measured one from the Crystallography Open Database", "space_group": "P6_3/mmc", "cell": {"a": 2.991, "c": 23.396}, "sites": [["Al", "2c", "1/3", "2/3", 0.25], ["Ti", "4e", 0, 0, 0.1547], ["Ti", "4f", "1/3", "2/3", 0.0542], ["N", "2a", 0, 0, 0], ["N", "4f", "1/3", "2/3", 0.605]]}}, "values": {"formation_energy_eV_per_atom": -1.64, "energy_above_hull_meV_per_atom": 0, "cohesive_energy_eV_per_atom": 6.23, "band_gap_eV": 0.0, "states_at_fermi_level_per_eV_per_atom": 0.15, "unenhanced_sommerfeld_coefficient_mJ_per_K2_per_mol_of_atoms": 0.35, "density_g_per_cm3": 4.81, "volume_Å3_per_atom": 11.25, "magnetic_order": "none", "dimensions_of_bonding": 3, "is_polar": false, "nearest_neighbours_Å": {"Ti–N": 2.07, "Al–Ti": 2.82}, "neighbours": {"Al": "6 Ti at 2.82 Å and 6 Al at 2.98 Å [anticuboctahedron]", "Ti1": "3 N at 2.07 Å, 3 Al at 2.82 Å and 9 Ti (3 at 2.91 and 6 at 2.98 Å)", "Ti2": "6 N (3 at 2.10 and 3 at 2.13 Å) and 12 Ti (3 at 2.91, 6 at 2.98 and 3 at 3.05 Å) [TiN₆ octahedron]", "N1": "6 Ti at 2.13 Å", "N2": "6 Ti (3 at 2.07 and 3 at 2.10 Å)"}, "lowest_mixture_of_other_formulas": [{"formula": "AlTi3N2", "space_group": "P6_3/mmc", "share_of_atoms": 0.667, "formation_energy_eV_per_atom": -1.507, "structure_is_from": "OQMD"}, {"formula": "Ti6N5", "space_group": "C2/m", "share_of_atoms": 0.306, "formation_energy_eV_per_atom": -1.854, "structure_is_from": "Alexandria"}, {"formula": "AlN", "space_group": "P6_3mc", "share_of_atoms": 0.028, "formation_energy_eV_per_atom": -1.631, "structure_is_from": "the Materials Project"}], "energy_above_that_mixture_meV_per_atom": -23}, "measured": ["Measured at an unlisted temperature: a = 2.991 Å and c = 23.396 Å (Rawn et al., Materials Research Bulletin 35, 1785, 2000; COD 1526338). The relaxed volume is 0.7% smaller. In the measured cell, the relaxed fractional coordinates put every atom within 0.01 Å of its measured place.", "The measured isotropic shear modulus is 127 GPa, at room temperature, by ultrasonic pulse-echo (Finkel et al., Journal of Applied Physics, 2000).", "The measured isotropic Young's modulus is 310 GPa, at room temperature, by ultrasonic pulse-echo (Finkel et al., Journal of Applied Physics, 2000).", "The measured isotropic Poisson's ratio is 0.22, at room temperature, by ultrasonic pulse-echo (Finkel et al., Journal of Applied Physics, 2000).", "The measured hardness is 2.5 GPa, a Vickers hardness, by indentation, on a polycrystal (Procopio et al., Metallurgical and Materials Transactions A, 2000).", "The measured heat capacity is 18.75 J/(K·mol of atoms), in a slightly nitrogen-deficient crystal, at room temperature (Barsoum et al., Journal of Applied Physics, 2000).", "Measured: Sommerfeld coefficient 1.01 mJ/(K²·mol of atoms).", "Measured: Sommerfeld coefficient 1.02 mJ/(K²·mol of atoms) (adiabatic calorimetry).", "Measured: band gap 0 eV (a metal, no gap).", "Measured: density 4.76 g/cm³ (theoretical density from lattice parameters).", "Measured: density 4.6 g/cm³ (polycrystal, under 1 vol% TiN).", "Measured: density 4.6 g/cm³ (polycrystal, less than 1 vol% TiN).", "Measured: volume 11.33 Å³/atom (diffraction)."], "notes_on_the_results": {"notes": ["Through its 3 N, Ti1 shares edges with 3 Ti, and corners with 9 Ti (Ti–N–Ti 92 to 179°). Through its 6 N, Ti2 shares edges with 12 Ti, and corners with 6 Ti (Ti–N–Ti 179 to 180°). That count leaves out Al.", "The relaxed crystal is itself among the listed phases, one from the Materials Project, and the Materials Project or the COD lists a sample in its space group.", "No lower state came from starting with parallel spins.", "It has no gap, as the valence and conduction bands overlap, by at least 0.35 eV.", "Its bands, in r²SCAN, touch or overlap only slightly, and that functional can close a real gap."]}, "run_times": {"relaxation_and_ground_state": ["r²SCAN single point, 4 runs (16 atoms): from 9 s (288 k-points, light settings) to 16 s (288 k-points, spin-polarised, light settings) on 4 vCPUs (AMD EPYC), summing to 49 s.", "r²SCAN single point (16 atoms, 867 k-points): 7 s on 16 vCPUs (AMD EPYC).", "r²SCAN relaxation (16 atoms, 294 k-points, 6 steps): 10 s on 16 vCPUs (AMD EPYC).", "r²SCAN single point with band energies, 2 runs (16 atoms, 338 k-points): 8 s (bands at 122 k-points) and 15 s (bands at 363 k-points) on 16 vCPUs (AMD EPYC).", "r²SCAN single point with band energies, 2 runs (16 atoms, 338 k-points): 11 s (bands at 14 k-points) and 13 s (bands at 24 k-points) on 4 vCPUs (AMD EPYC).", "Together these used 16 vCPU-minutes."]}}